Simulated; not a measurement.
{"capacitor": "A film of polar (Pca2₁) Hf₀.₅Zr₀.₅O₂ (001), 8 cation planes thick, at the polar bulk's lattice, between W(110) electrodes, with V in place of all the outermost cations and 1/2 O added for each outermost cation at the top face", "model": "It's a periodic stack at 0 K, which starts as one domain with abrupt, coherent interfaces, though the search may move their outermost anions. One slab of the electrode joins the film's top to the next image's bottom, which shorts the capacitor. The cell's area is 79.2 Å², each plane has 6 of the film's cations, and the electrodes are strained onto it. The alloy is one ordered arrangement, with the same composition in every layer, so its gap can differ from a random alloy's. Unless a change is named, the film starts stoichiometric, with each face ending in half of a plane of O, one for each outermost cation. Polarisation is counted from the cubic fluorite's, with every O kept between its two planes of cations.", "method": "Plane-wave PAW DFT in VASP 6.6.1 at 520 eV, with 2 irreducible k-points, Gaussian smearing of 0.15 eV and no spin. For each face the learned potential PET-MAD proposed structures, from a basin-hopping search of the registry and the outermost atoms' places, at one orientation of the electrode. Where it found several low ones, they were ranked by three DFT steps each, in a film of 6 cation planes whose middle was held as in the bulk. The whole stack's atoms and its third cell vector were then relaxed in r²SCAN+rVV10, with PET-MAD proposing the steps. Every other method is a single point on that structure. A barrier is the distance from the Fermi level to the film's band edge, extrapolated to its outermost cations along the straight line of the electrostatic potential at its middle's atoms, whose slope is the field. In a polar (001) fluorite that line is fitted with a tail from each face, which falls to 31% a plane, so its field is the one that the middle would have without the faces' distortions. r²SCAN+rVV10's edges are those of a crystal that repeats the film's middle, on a Γ-centred mesh and without spin–orbit coupling. Each other method's edges are those, moved by its difference from r²SCAN+rVV10 in the bulk. r²SCAN+rVV10, PBEsol, LDA and RPBE, whose gaps are too small, are each self-consistent in the whole stack. The values with HSE06's edges keep r²SCAN+rVV10's potential and Fermi level in the stack. The polarisation is the Berry phase of the crystal that repeats the middle, and the displacement field adds the electrons' response to the film's field, by PBEsol's optical permittivity. A layer's offset is null where it lacks a fifth or more of the bulk's anions. A contact is a pair within 1.2 times the sum of its covalent radii, and isn't a bond where anions lie between two metals.", "known_errors": "These ideal interfaces miss our marks against measured ones, which are rough, oxidised and full of defects. Our 52 barriers with HSE06's edges are a mean of 0.6 eV (28%) off, counting three that we couldn't calculate as wholly wrong, and their changes between electrodes 0.47 eV (94%), with 71% of signs right. In GaN the Fermi level always came out too near the valence band, by up to 1.2 eV. In our own tests, HSE06 in the whole stack differed from its edges alone by a mean of 0.15 eV, and by up to 0.7 (25%). An electrode twice as thick moved two stacks' barriers by up to 0.07 eV (3%), and Quantum ESPRESSO matched VASP's PBEsol barriers to a mean of 0.01 eV (under 1%). The barriers' changes on switching also miss our mark. Eight are a mean of 0.7 eV (130%) from measured ones, which is worse than guessing no change. SrRuO₃'s screening length on BaTiO₃ is 2.1 and 3.4 times two measured ones. An electrode twice as thick moved two stacks' changes by 0.05 eV (14 and 10%). The four built-in voltages that we checked against measurements were a mean of 1.3 V (about 190%) off, and two had the wrong sign. These energies have no measured values to be checked against. Faces of nearly the same energy can have very different barriers, and the search can miss a lower one. Between HfO₂, Hf₀.₅Zr₀.₅O₂ and ZrO₂ on one electrode, beyond the usual shift between those films, 30% of the barriers differed by over 0.25 eV (14% of their mean), and the worst by 2.5 eV, which can reverse the change on switching. So such a difference may come from the face that was found, and not from the film or electrode.", "numerical_checks": {"polarised_upwards": "The relaxation took 6 DFT points, and left a largest force of 0.029 eV/Å. With the faces' tails fitted, r²SCAN+rVV10's voltage across the film, as the top's barrier less the bottom's, is 0.90 V, where a plain line gives 0.56. A single point with spin ended with moments of up to 1.39 µB, on V, and an energy 1.178 eV a cell lower. A finer k-mesh moves PBEsol's barriers by up to 0.010 eV (0.2% of its gap), and the voltage across the film from 0.846 to 0.835 V (by 1%). Spin moves r²SCAN+rVV10's barriers by up to 0.367 eV (8.0% of its gap), and the voltage across the film from 0.905 to 1.288 V (by 42%).", "polarised_downwards": "The relaxation took 11 DFT points, and left a largest force of 0.030 eV/Å. With the faces' tails fitted, r²SCAN+rVV10's voltage across the film, as the top's barrier less the bottom's, is 0.02 V, where a plain line gives 0.02. A single point with spin ended with moments of up to 1.05 µB, on V, and an energy 1.417 eV a cell lower. A finer k-mesh moves PBEsol's barriers by up to 0.010 eV (0.2% of its gap), and the voltage across the film from 0.012 to 0.000 V. Spin moves r²SCAN+rVV10's barriers by up to 0.448 eV (9.8% of its gap), and the voltage across the film from 0.017 to 0.467 V."}, "doubts": ["Some of these results are doubtful; see the notes after them."], "the_film's_bulk": {"lattice": "stress-free", "atoms_in_its_cell": 12, "that_cell's_r²SCAN+rVV10_edges_A": [5.245, 5.035, 5.057], "angles_deg": [90.0, 90.0, 90.0], "gaps_eV": {"r²SCAN+rVV10": 4.59, "PBEsol": 4.03, "LDA": 3.97, "RPBE": 4.14, "TASK": 5.33, "HSE06": 5.75}, "the_polar_phase's_r²SCAN+rVV10_polarisation_across_the_film_uC_per_cm2": 54.7, "its_PBEsol_optical_permittivity": 5.22}, "the_electrodes": {"crystal": "bcc W", "face": "W(110)", "r²SCAN+rVV10_bulk_a_b_c_A": [3.153, 3.153, 3.153], "principal_strains_to_fit_the_film_percent": [2.1, 0.3], "atomic_planes": 5, "atoms_in_its_first_plane": {"W": 11}}, "on_switching": {"about": "Each polarity has its own lowest interfaces, so these include any change in their bonding or registry, which a real electrode may not follow. The effective screening length is ε₀ times the barrier's change over the displacement field's, and is negative where that bonding outweighs the imperfect screening.", "the_bottom_electrode": {"electron_barrier_with_the_polarisation_pointing_away_less_towards_it_eV": {"r²SCAN+rVV10": -0.4, "PBEsol": -0.39, "LDA": -0.38, "RPBE": -0.4, "the_methods_agree_in_sign": "yes", "PBEsol_on_a_finer_k-mesh": -0.39, "r²SCAN+rVV10_with_spin": -0.41}, "r²SCAN+rVV10_effective_screening_length_A": -0.03}, "the_top_electrode": {"electron_barrier_with_the_polarisation_pointing_away_less_towards_it_eV": {"r²SCAN+rVV10": -0.49, "PBEsol": -0.44, "LDA": -0.43, "RPBE": -0.46, "the_methods_agree_in_sign": "yes", "PBEsol_on_a_finer_k-mesh": -0.44, "r²SCAN+rVV10_with_spin": -0.41}, "r²SCAN+rVV10_effective_screening_length_A": -0.036}, "built-in_voltage_as_the_top's_electron_barrier_less_the_bottom's_interpolated_to_no_displacement_field_V": {"r²SCAN+rVV10": 0.42, "PBEsol": 0.39, "LDA": 0.43, "RPBE": 0.4, "the_methods_agree_in_sign": "yes"}, "mean_of_the_two_electron_barriers_upwards_less_downwards_eV": {"r²SCAN+rVV10": 0.05, "PBEsol": 0.02, "LDA": 0.02, "RPBE": 0.03, "the_methods_agree_in_sign": "too close to tell"}, "energy_polarised_upwards_less_downwards_J_per_m2": {"r²SCAN+rVV10": -0.78, "PBEsol": -0.71, "LDA": -0.87, "RPBE": -0.33, "the_methods_agree_in_sign": "yes", "PBEsol_on_a_finer_k-mesh": -0.69, "r²SCAN+rVV10_with_spin": -0.73}, "r²SCAN+rVV10_voltage_on_the_top_electrode_that_would_make_both_equally_stable_to_first_order_V": 0.66}, "what_the_change_does": {"about": "These are against the same capacitor with no change. The changed face was searched afresh, so they include any change in its reconstruction or registry, which can outweigh a small change's own effect.", "without_the_change": "It stays polar, with 107% of the bulk's polarisation across its middle.", "polarised_upwards": {"outcome": "It stays polar, with 113% of the bulk's polarisation across its middle.", "shift_of_the_top's_electron_barrier_eV": {"r²SCAN+rVV10": 0.5, "PBEsol": 0.44, "LDA": 0.48, "RPBE": 0.46, "the_methods_agree_in_sign": "yes"}}, "polarised_downwards": {"outcome": "It stays polar, with 100% of the bulk's polarisation across its middle.", "shift_of_the_top's_electron_barrier_eV": {"r²SCAN+rVV10": 0.48, "PBEsol": 0.44, "LDA": 0.48, "RPBE": 0.45, "the_methods_agree_in_sign": "yes"}}}, "polarised_upwards": {"outcome": "It stays polar, with 113% of the bulk's polarisation across its middle.", "between_the_outermost_cation_planes_A": 17.34, "barriers_at_the_bottom_and_top_eV": {"HSE06's edges on r²SCAN+rVV10's line-up": {"for_electrons": [2.05, 2.96], "for_holes": [3.74, 2.83]}, "r²SCAN+rVV10": {"for_electrons": [1.63, 2.54], "for_holes": [3.0, 2.1]}, "PBEsol": {"for_electrons": [1.34, 2.19], "for_holes": [2.72, 1.88]}, "LDA": {"for_electrons": [1.29, 2.16], "for_holes": [2.72, 1.85]}, "RPBE": {"for_electrons": [1.42, 2.28], "for_holes": [2.76, 1.89]}, "PBEsol_on_a_finer_k-mesh": {"for_electrons": [1.35, 2.19], "for_holes": [2.71, 1.88]}, "r²SCAN+rVV10_with_spin": {"for_electrons": [1.61, 2.9], "for_holes": [3.02, 1.73]}}, "upward_field_in_the_film_MV_per_cm": {"r²SCAN+rVV10": 5.2, "PBEsol": 4.9, "LDA": 5.0, "RPBE": 5.0}, "r²SCAN+rVV10_in_the_middle": {"upward_polarisation_of_its_structure_at_no_field_uC_per_cm2": 62.0, "upward_displacement_field_uC_per_cm2": 64.5, "strain_across_the_film_percent": -0.4}, "r²SCAN+rVV10_cation_planes_from_the_bottom": {"height_A": [0.0, 2.5, 5.03, 7.56, 10.08, 12.59, 15.07, 17.34], "cations'_offset_above_their_layer's_anions_A": [null, 0.31, 0.32, 0.32, 0.33, 0.34, 0.35, 0.33], "that_offset_in_the_bulk_A": [0.29, 0.29, 0.29, 0.29, 0.29, 0.29, 0.29, 0.29], "states_at_the_Fermi_level_per_eV_and_cation": [0.1, 0.0054, 0.00027, 3e-05, 0.00016, 0.0021, 0.029, 1.7], "cations'_mean_Bader_charge_e": [2.46, 2.67, 2.67, 2.67, 2.67, 2.67, 2.66, 1.82]}, "r²SCAN+rVV10_interfaces": {"bottom": {"outermost_cations_to_the_electrode's_first_plane_A": 2.81, "that_plane's_buckling_A": 0.23, "outermost_non-metals'_heights_beyond_those_cations_A": {"O": [1.15, 1.23, 1.25, 1.4, 1.4, 1.5]}, "contacts_from_the_film_to_the_electrode": [{"pair": "O–W", "per_nm2": 18.9, "shortest_and_mean_A": [2.05, 2.17]}, {"pair": "Hf–W", "per_nm2": 15.1, "shortest_and_mean_A": [2.96, 3.53]}, {"pair": "Zr–W", "per_nm2": 13.9, "shortest_and_mean_A": [2.96, 3.43]}], "Bader_charge_of_the_electrode's_nearer_half_e_per_nm2": 3.37, "outermost_non-metals'_mean_Bader_charges_e": {"O": -1.25}, "search": "PET-MAD relaxed 192 structures, and DFT tried 4. In J/m² over the chosen one they had 0.00, 0.04, 0.20, 0.16 in r²SCAN+rVV10, roughly, and 0.00, 0.04, 0.13, 0.14 on PET-MAD."}, "top": {"outermost_cations_to_the_electrode's_first_plane_A": 2.36, "that_plane's_buckling_A": 0.42, "outermost_non-metals'_heights_beyond_those_cations_A": {"O": [0.13, 0.14, 0.35, 0.64, 0.73, 0.82, 0.95, 1.23, 1.24]}, "contacts_from_the_film_to_the_electrode": [{"pair": "O–W", "per_nm2": 21.5, "shortest_and_mean_A": [2.01, 2.09]}, {"pair": "V–W", "per_nm2": 27.8, "shortest_and_mean_A": [2.58, 3.07]}], "the_film_is_reconstructed_here": "Its atoms under the outermost cations lie up to 0.6 Å from the bulk's sites.", "Bader_charge_of_the_electrode's_nearer_half_e_per_nm2": 5.34, "outermost_non-metals'_mean_Bader_charges_e": {"O": -1.13}, "search": "PET-MAD relaxed 192 structures, and DFT tried 4. In J/m² over the chosen one they had 0.00, 0.02, 0.25, 0.12 in r²SCAN+rVV10, roughly, and 0.00, 0.06, 0.13, 0.15 on PET-MAD."}}, "r²SCAN+rVV10_structure": {"formula": "O99Hf21Zr21V6W55", "cell_A": [[5.245, 0.0, 0.0], [0.005, 15.105, 0.0], [-0.493, -1.646, 31.319]], "only_these_atoms_are_printed": "those from 0.7 Å inside the outermost cations' planes to 3.7 Å outside", "atoms_x_y_z_A": "W 3.40 3.06 -2.93; W 0.63 4.58 -2.93; W 2.11 11.34 -2.92; W 3.88 0.49 -2.87; W 4.95 10.05 -2.86; W 2.46 8.52 -2.76; W 0.98 1.77 -2.75; W 1.52 14.26 -2.75; W 2.97 5.83 -2.74; W 0.02 7.14 -2.73; W 4.40 12.67 -2.71; O 1.34 9.98 -1.50; O 4.18 8.73 -1.40; O 3.35 14.20 -1.40; O 0.66 3.36 -1.25; O 3.27 4.24 -1.23; O 0.57 13.38 -1.15; Hf 5.02 4.92 -0.05; Zr 2.41 12.67 -0.04; Zr 2.39 2.62 -0.03; Hf 5.05 15.05 -0.01; Zr 2.51 7.55 0.03; Hf 5.09 10.03 0.09; O 0.74 6.63 0.59; O 3.37 11.00 0.64; O 3.36 0.94 0.66; V 0.34 2.70 17.21; V 2.80 10.03 17.29; V 2.96 5.12 17.32; V 0.26 7.61 17.36; V 0.00 12.67 17.39; O 1.87 6.61 17.47; V 2.69 14.77 17.48; O 4.52 6.05 17.49; O 4.15 11.19 17.69; O 1.49 11.39 17.99; O 1.62 1.17 18.07; O 4.66 14.51 18.16; O 4.32 1.97 18.29; O 0.63 4.16 18.57; O 2.78 8.60 18.58; W 1.97 7.01 19.55; W 4.75 5.68 19.56; W 1.52 9.85 19.66; W 0.70 0.08 19.67; W 1.24 12.54 19.71; W 2.90 1.60 19.71; W 4.46 8.45 19.71; W 3.56 13.87 19.74; W 4.04 11.23 19.74; W 2.37 4.32 19.74; W 5.24 2.86 19.96"}}, "polarised_downwards": {"outcome": "It stays polar, with 100% of the bulk's polarisation across its middle.", "between_the_outermost_cation_planes_A": 17.72, "barriers_at_the_bottom_and_top_eV": {"HSE06's edges on r²SCAN+rVV10's line-up": {"for_electrons": [2.45, 2.47], "for_holes": [3.35, 3.34]}, "r²SCAN+rVV10": {"for_electrons": [2.03, 2.05], "for_holes": [2.62, 2.6]}, "PBEsol": {"for_electrons": [1.73, 1.75], "for_holes": [2.35, 2.33]}, "LDA": {"for_electrons": [1.67, 1.73], "for_holes": [2.36, 2.29]}, "RPBE": {"for_electrons": [1.81, 1.82], "for_holes": [2.38, 2.37]}, "PBEsol_on_a_finer_k-mesh": {"for_electrons": [1.74, 1.74], "for_holes": [2.34, 2.34]}, "r²SCAN+rVV10_with_spin": {"for_electrons": [2.03, 2.49], "for_holes": [2.62, 2.15]}}, "upward_field_in_the_film_MV_per_cm": {"r²SCAN+rVV10": 0.1, "PBEsol": 0.1, "LDA": 0.4, "RPBE": 0.0}, "r²SCAN+rVV10_in_the_middle": {"upward_polarisation_of_its_structure_at_no_field_uC_per_cm2": -54.5, "upward_displacement_field_uC_per_cm2": -54.5, "strain_across_the_film_percent": -0.1}, "r²SCAN+rVV10_cation_planes_from_the_bottom": {"height_A": [0.0, 2.49, 5.01, 7.53, 10.06, 12.59, 15.12, 17.72], "cations'_offset_above_their_layer's_anions_A": [null, -0.3, -0.3, -0.29, -0.29, -0.28, -0.26, -0.12], "that_offset_in_the_bulk_A": [-0.29, -0.29, -0.29, -0.29, -0.29, -0.29, -0.29, -0.29], "states_at_the_Fermi_level_per_eV_and_cation": [0.21, 0.0084, 0.00058, 6.4e-05, 0.00025, 0.0033, 0.082, 2.4], "nearest_phase_of_each_pair_of_neighbouring_layers": ["polar downwards", "polar downwards", "polar downwards", "polar downwards", "polar downwards", "polar downwards", "polar downwards, but distorted"], "cations'_mean_Bader_charge_e": [2.3, 2.66, 2.67, 2.67, 2.67, 2.67, 2.67, 1.88]}, "r²SCAN+rVV10_interfaces": {"bottom": {"outermost_cations_to_the_electrode's_first_plane_A": 2.57, "that_plane's_buckling_A": 0.35, "outermost_non-metals'_heights_beyond_those_cations_A": {"O": [0.33, 0.37, 0.44, 0.48, 0.52, 0.92]}, "contacts_from_the_film_to_the_electrode": [{"pair": "O–W", "per_nm2": 8.8, "shortest_and_mean_A": [2.02, 2.08]}, {"pair": "Zr–W", "per_nm2": 15.1, "shortest_and_mean_A": [2.83, 3.27]}, {"pair": "Hf–W", "per_nm2": 15.1, "shortest_and_mean_A": [2.86, 3.31]}], "Bader_charge_of_the_electrode's_nearer_half_e_per_nm2": 0.0, "outermost_non-metals'_mean_Bader_charges_e": {"O": -1.26}, "search": "PET-MAD relaxed 192 structures, and DFT tried 4. In J/m² over the chosen one they had 0.00, 0.08, 0.11, 0.12 in r²SCAN+rVV10, roughly, and 0.00, 0.07, 0.09, 0.11 on PET-MAD."}, "top": {"outermost_cations_to_the_electrode's_first_plane_A": 2.7, "that_plane's_buckling_A": 0.27, "outermost_non-metals'_heights_beyond_those_cations_A": {"O": [0.98, 1.09, 1.19, 1.32, 1.34, 1.34, 1.44, 1.44, 1.49]}, "contacts_from_the_film_to_the_electrode": [{"pair": "O–W", "per_nm2": 30.3, "shortest_and_mean_A": [2.01, 2.14]}, {"pair": "V–W", "per_nm2": 22.7, "shortest_and_mean_A": [2.57, 3.19]}], "the_film_is_reconstructed_here": "Its outermost cations lie up to 1.4 Å from the bulk's sites, and its atoms under the outermost cations lie up to 0.6 Å from the bulk's sites.", "Bader_charge_of_the_electrode's_nearer_half_e_per_nm2": 7.66, "outermost_non-metals'_mean_Bader_charges_e": {"O": -1.13}, "search": "PET-MAD relaxed 192 structures, and DFT tried 4. In J/m² over the chosen one they had 0.05, 0.00, 0.03, 0.06 in r²SCAN+rVV10, roughly, and -0.03, 0.00, 0.01, 0.06 on PET-MAD."}}, "r²SCAN+rVV10_structure": {"formula": "O99V6Hf21Zr21W55", "cell_A": [[5.245, 0.0, 0.0], [0.005, 15.105, 0.0], [-2.298, -1.633, 31.802]], "only_these_atoms_are_printed": "those from 0.7 Å inside the outermost cations' planes to 3.7 Å outside", "atoms_x_y_z_A": "W 4.88 7.03 -2.76; W 2.56 5.70 -2.75; W 1.48 11.17 -2.62; W 0.68 1.57 -2.60; W 3.61 0.22 -2.59; W 3.82 12.53 -2.57; W 1.08 13.92 -2.57; W 1.94 8.38 -2.49; W 4.41 9.83 -2.44; W 0.24 4.40 -2.43; W 3.01 2.91 -2.42; O 3.67 13.94 -0.92; O 1.03 14.00 -0.52; O 1.79 8.38 -0.48; O 4.37 9.52 -0.44; O 0.39 4.39 -0.37; O 3.01 3.13 -0.33; Zr 2.31 0.36 -0.08; Zr 2.44 10.25 0.00; Hf 4.96 2.51 0.00; Zr 2.38 5.06 0.01; Hf 5.01 12.57 0.02; Hf 5.12 7.69 0.04; O 2.11 9.13 17.07; V 2.30 12.46 17.24; V 4.92 5.44 17.42; V 0.24 15.02 17.57; V 3.03 2.97 17.60; V 3.29 8.22 18.19; V 0.61 9.19 18.31; O 3.77 6.47 18.70; O 4.61 1.10 18.81; O 1.86 2.46 18.91; O 0.85 5.44 19.05; O 2.37 12.33 19.06; O 0.10 10.86 19.06; O 1.80 0.00 19.16; O 3.75 4.08 19.16; O 4.82 13.73 19.21; W 2.58 5.61 20.28; W 5.01 6.97 20.32; W 0.78 1.41 20.35; W 3.63 0.03 20.36; W 2.07 8.34 20.45; W 4.02 12.32 20.46; W 0.20 4.11 20.47; W 1.63 10.98 20.48; W 4.45 9.57 20.48; W 1.22 13.70 20.48; W 3.12 2.71 20.55"}}, "notes_on_the_results": {"doubts": ["With the film polarised upwards, spin moves r²SCAN+rVV10's barriers by up to 0.367 eV (8.0% of its gap), and the voltage across the film from 0.905 to 1.288 V (by 42%).", "With the film polarised downwards, spin moves r²SCAN+rVV10's barriers by up to 0.448 eV (9.8% of its gap), and the voltage across the film from 0.017 to 0.467 V.", "Spin moves one of its differences of energy by 0.24 eV a cell (by 6%), as is shown beside it."]}, "run_times": ["r²SCAN+rVV10 relaxation of the film's bulk crystal in VASP (12 atoms): 974 s on 32 vCPUs (AMD EPYC).", "r²SCAN+rVV10, PBEsol, LDA, RPBE, TASK band edges of the film's bulk crystal in VASP (12 atoms): 110 s on 32 vCPUs (AMD EPYC).", "HSE06 band edges of the film's bulk crystal in VASP (12 atoms): 2,856 s on 32 vCPUs (AMD EPYC).", "r²SCAN+rVV10 Berry phases and PBEsol optical permittivity of the film's bulk crystal in VASP (12 atoms): 1,084 s on 32 vCPUs (AMD EPYC).", "r²SCAN+rVV10 relaxation of an electrode's bulk crystal in VASP (2 atoms): 181 s on 16 vCPUs (AMD EPYC).", "search for an interface's structure with the learned potential PET-MAD, 4 runs (127 to 130 atoms): 578 to 971 s each on 32 vCPUs (AMD EPYC, Intel Xeon).", "first relaxation of a capacitor with the learned potential PET-MAD, 18 runs (163 to 202 atoms): 19 to 67 s each on 8 vCPUs (AMD EPYC, Intel Xeon).", "r²SCAN+rVV10 relaxation of a capacitor in VASP, with steps from PET-MAD, 18 runs (163 to 202 atoms): 1,349 to 10,193 s each on 32 vCPUs (AMD EPYC, Intel Xeon).", "r²SCAN+rVV10 single point of a capacitor in VASP, with Bader charges by critic2, 3 runs (199 to 202 atoms): 1,435 to 2,313 s each on 32 vCPUs (AMD EPYC, Intel Xeon).", "PBEsol, LDA, RPBE single points of a capacitor in VASP, 3 runs (199 to 202 atoms): 1,621 to 1,890 s each on 32 vCPUs (AMD EPYC, Intel Xeon).", "PBEsol single point of a capacitor in VASP, 3 runs (199 to 202 atoms): 1,776 to 2,415 s each on 32 vCPUs (AMD EPYC).", "r²SCAN+rVV10 single point of a capacitor with spin in VASP, 3 runs (199 to 202 atoms): 2,469 to 3,764 s each on 32 vCPUs (AMD EPYC, Intel Xeon).", "single points of a capacitor in VASP, with no result, 2 runs: 1,542 to 2,362 s each on 32 vCPUs (Intel Xeon).", "r²SCAN+rVV10 band edges and Berry phase of a crystal that repeats the film's middle in VASP, 3 runs (12 atoms): 81 to 94 s each on 32 vCPUs (AMD EPYC, Intel Xeon).", "tighter r²SCAN+rVV10 single point of a capacitor with spin in VASP (199 atoms): 4,264 s on 32 vCPUs (AMD EPYC).", "TASK single point of a capacitor in VASP (199 atoms): 2,053 s on 32 vCPUs (AMD EPYC)."]}